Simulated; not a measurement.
{"material": "amorphous Ta₈₉Al₁₁ oxide", "family": "optical oxide films and glasses", "design": {"base": "Ta", "second": "Al", "second_percent": 11, "third": null, "third_percent": 0, "fourth": null, "fourth_percent": 0}, "nominal_atomic_percent": {"Al": 3.24, "O": 70.5, "Ta": 26.25}, "method": "The learned potential PET-MAD-S 1.6 cooled 6 melts of about 102 atoms (starting temperature 4000 to 4400 K) at 88 to 96 K/ps, with its pressure corrected to DFT's, to 45% of their starting temperature, and then to 300 K in a few ps. r²SCAN+rVV10 then relaxed each glass's atoms and volume at 0 K. Springs kept the hot anions from pairing. So fast a quench leaves more disorder than a real glass has, and the composition may really crystallise or unmix. VASP then calculated the cells in r²SCAN+rVV10 at one k-point, without spin. A cell counts as relaxed if no force is over 0.15 eV/Å. A learned potential proposes how the ions follow a strain or a field, and directions in which it slides are pinned. That can leave one cell's modulus a fifth too high. The moduli are Voigt's averages, an upper bound. Neighbours are counted within 1.32 times the cation's usual distance to its three nearest anions, and their means are over the cations. The mean bond length averages each kind of bond's median. The formation energy is from the elements' crystals and molecules, whose runs had their own cutoff and k-meshes, with no correction. The electrons' responses are plain r²SCAN's. The spectrum is of independent electrons on a finer mesh, with the empty bands raised by HSE06's shift. Tauc's line is fitted where α is 30,000 to 200,000 per cm, and no gap is given where it ends well below the cells' lowest transitions. The index is at 633 nm, from ε∞ in a finite field, with that spectrum's dispersion.", "check_against_measurements": {"summary": "Against measurements on dense films and bulk glasses of oxides and oxynitrides, this method's mean error, and its root-mean-square error in a change, were: density 1% low and 5% (45 cases); Young's modulus 18% low and 21% (29 cases); index 1% high and 3% (34 cases); dielectric constant κ 3% low and 37% (76 cases); Tauc gap 13% low and 23% (31 cases, and 1 with no value). Over amorphous materials of all sorts, they were 1% high and 2% for 50 bond lengths, and 1% high and 13% for 53 coordination numbers. No formation energy or thermal conductivity was compared.", "properties": {"density": {"bar": "met", "least_change_taken_as_resolved": "12%"}, "Young's modulus": {"bar": "missed, with an error in a change of 21% (23% among films), against a bar of 11% and 64% for predicting no change", "least_change_taken_as_resolved": "26%"}, "refractive index": {"bar": "missed, with an error in a change of 4.1% among films, against a bar of 3.5% and 19% for predicting no change", "least_change_taken_as_resolved": "7%"}, "dielectric constant κ": {"bar": "missed, with an error in a change of 37% (45% among films), against a bar of 15% and 90% for predicting no change", "least_change_taken_as_resolved": "57%"}, "Tauc gap": {"bar": "missed, with an error in a change of 23%, against a bar of 9% and 39% for predicting no change", "least_change_taken_as_resolved": "26%"}, "mean bond length": {"bar": "missed, with an error in a change of 2.7% among films, against a bar of 2% and 22% for predicting no change", "least_change_taken_as_resolved": "4%"}, "mean coordination number": {"bar": "missed, with an error in a change of 13% (15% among films), against a bar of 10% and 69% for predicting no change", "least_change_taken_as_resolved": "17%"}}}, "density_g_per_cm3": {"mean": 7.103, "standard_error": 0.114, "cells": 6}, "youngs_modulus_gpa": {"mean": 95.475, "standard_error": 6.099, "cells": 6}, "refractive_index": {"mean": 2.035, "standard_error": 0.014, "cells": 4}, "static_dielectric_constant": {"mean": 16.949, "standard_error": 0.388, "cells": 4}, "tauc_gap_ev": {"mean": 4.728, "standard_error": 0.004, "cells": 4}, "mean_coordination": {"mean": 5.483, "standard_error": 0.056, "cells": 6}, "mean_bond_length_angstrom": {"mean": 1.943, "standard_error": 0.006, "cells": 6}, "formation_energy_ev_per_atom": {"mean": -3.035, "standard_error": 0.008, "cells": 6}, "reuss_lower_bound_on_youngs_modulus_gpa": 84.305, "neighbours": {"Al": {"O": {"number": 4.4, "median_distance_angstrom": 1.787}}, "O": {"Al": {"number": 0.205, "median_distance_angstrom": 1.787}, "Ta": {"number": 2.091, "median_distance_angstrom": 1.958}}, "Ta": {"O": {"number": 5.619, "median_distance_angstrom": 1.958}}}, "spectrum": {"note": "Near and below the gap it includes the defect states that so fast a quench leaves.", "photon_energy_ev": [3.7, 4.2, 4.7, 5.2, 5.7, 6.2, 6.7, 7.2, 7.7], "epsilon_2": [0.0, 0.0, 0.022, 0.659, 2.503, 4.53, 5.155, 5.015, 4.625]}, "notes_on_the_results": {"remarks": ["HSE06's highest filled and lowest empty levels at Γ, which may be a defect's, lie 4.53, 4.62, 4.86, 4.62 eV apart in the cells. It puts the six levels on each side of the gap 1.06 eV further apart, on average, than r²SCAN does.", "Tauc's line is fitted to the cells' mean r²SCAN spectrum of independent electrons, raised by that much, where α is 30,000 to 200,000 cm⁻¹. α first reaches 10,000 cm⁻¹ at 4.90 eV and 100,000 cm⁻¹ at 5.35 eV.", "The cells' own indices are 2.038, 2.005, 2.071, 2.024, and those cells' mean density is 6.960 g/cm³."]}, "run_times": ["melt and quench on the learned potential PET-MAD-S 1.6 (with VASP's single points, to correct its pressure), 6 runs (101 to 102 atoms): 6,941 to 7,999 s each on 4 vCPUs (AMD EPYC).", "r²SCAN+rVV10 relaxation in VASP, 6 runs (101 to 102 atoms): 764 to 1,691 s each on 16 vCPUs (AMD EPYC, Intel Xeon).", "r²SCAN response to a field in VASP, 4 runs (101 to 102 atoms): 1,306 to 3,380 s each on 16 vCPUs (AMD EPYC, Intel Xeon).", "r²SCAN+rVV10 force constants in VASP, 4 runs (101 to 102 atoms): 680 to 914 s each on 16 vCPUs (AMD EPYC, Intel Xeon).", "r²SCAN+rVV10 elastic constants in VASP, 6 runs (101 to 102 atoms): 897 to 1,923 s each on 16 vCPUs (AMD EPYC, Intel Xeon).", "HSE06 levels in VASP, 4 runs (101 to 102 atoms): 359 to 439 s each on 16 vCPUs (AMD EPYC, Intel Xeon).", "r²SCAN optical spectrum in VASP, 4 runs (101 to 102 atoms): 506 to 879 s each on 16 vCPUs (AMD EPYC, Intel Xeon)."]}